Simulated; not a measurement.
{"formula": "TaRuB", "space_group": "Pmma", "property": "plasma frequency and Fermi velocity", "method": {"name": "r²SCAN", "program": "The DFT code and BoltzTraP2 26.3.1", "known_error": "In our tests on 28 metals, its plasma frequencies missed the measured ones by 13% in the median and were mostly too high, most of all in the magnets Fe and FeSn, at 1.7 and 2.6 times the measured."}, "notes": ["BoltzTraP2 interpolated the bands from 429 irreducible k-points. The sums over the Fermi surface are at 300 K, without spin–orbit coupling. The plasma frequency is Drude's, unscreened. All electrons are taken to have one mean free path λ, which isn't calculated. Correlations that make electrons heavier are left out.", "The remaining notes are on the crystal's structure and ground state.", "A real form can lie above another if it is made at high pressure or temperature. DFT can also misrank two forms, as r²SCAN puts rutile above anatase, and hcp Co above bcc."], "caution": "The crystal's structure or ground state is in some doubt; see the notes after the results.", "structure": {"cell": {"a": 10.823, "b": 3.18, "c": 6.323}, "sites": [["Ta", "2e", 0.25, 0, 0.1443], ["Ta", "4i", 0.044, 0, 0.7775], ["Ru", "2f", 0.25, 0.5, 0.7984], ["Ru", "4j", 0.1251, 0.5, 0.4263], ["B", "2e", 0.25, 0, 0.5508], ["B", "4j", 0.0841, 0.5, 0.05]], "relaxed_in": "r²SCAN", "starting_structure": "a calculated one from the Materials Project"}, "values": {"plasma_frequency_eV": 3.6, "rms_fermi_velocity_1e5_m_per_s": 3.33, "resistivity_times_mean_free_path_1e-16_ohm_m2": 13.9, "lowest_plasma_frequency_eV": 1.52, "highest_plasma_frequency_eV": 5.42, "resistivity_times_mean_free_path_along_best_axis_1e-16_ohm_m2": 6.42, "resistivity_times_mean_free_path_along_worst_axis_1e-16_ohm_m2": 66.0}, "ground_state": {"method": "r²SCAN", "program": "dft", "energy_above_hull_meV_per_atom": 15, "magnetic_order": "none"}, "notes_on_the_results": {"notes": ["The plasma frequency is 5.42 eV along b, 2.65 along a and 1.52 along c, with a root mean square of 3.60.", "The resistivity times λ is 6.42 × 10⁻¹⁶ Ω m² along b, 22.2 along a and 66.0 along c, with a harmonic mean of 13.9.", "The remaining notes are on the crystal's structure and ground state.", "The crystal lies 15 meV per atom above another structure of this formula, one from the Materials Project in space group Pbam."]}, "run_times": {"this_property": ["r²SCAN single point with band energies, 5 runs (18 atoms, 210 k-points): from 11 s (bands at 72 k-points) to 28 s (bands at 320 k-points) on 16 vCPUs (AMD EPYC), summing to 95 s.", "BoltzTraP2, band interpolation and Boltzmann transport, 3 runs (18 atoms, 9 bands): from 4 s (72 irreducible k-points) to 6 s (180 irreducible k-points) on 4 vCPUs (Intel Xeon), summing to 14 s.", "Together these used 26 vCPU-minutes."]}}